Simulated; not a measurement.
{"material": "amorphous Hf₀.₉Tm₀.₁O₁.₉₅ on 4H-SiC", "family": "amorphous insulators on GaN and silicon carbide", "design": {"channel": "4H-SiC", "host": "Hf", "guest": "Tm", "share": 0.1, "nitrogen": 0}, "what": "one periodic stack of amorphous Hf₀.₉Tm₀.₁O₁.₉₅ and 4H-SiC(0001), with two interfaces", "formula": "Hf32Tm4C120H24O82Si120", "method": "Quenched from the melt with the learned potential PET-MAD, and partly relaxed in r²SCAN (our DFT code) with the channel's inner planes held. The barriers use this stack's line-up, HSE06 edges for the channel, and dielectric-dependent PBE0 edges for the vibrating glass. The channel is two mirrored halves, whose backs are capped with hydrogen and face each other across a gap.", "check_against_measurements": {"summary": "Barriers for holes were compared with 18 photoemission values from three groups, mostly of simple oxides on GaN. A change of insulator within one group's values was 0.63 eV off, against 1.03 eV for predicting no change, but among the metal oxides alone it was hardly better than predicting no change. Barriers for electrons failed the same check (1.6 eV off, no better than no change), and oxynitrides, the interface's own dipole and the other properties are unchecked.", "properties": {"barrier for holes": {"bar": "missed, with an error in a change of 0.63 eV, where 0.5 was allowed and predicting no change gives 1.03", "least_change_taken_as_resolved": "0.65 eV"}}, "failed": {"barrier for electrons": "an error in a change of 1.63 eV, against a bar of 0.50 and 1.60 for predicting no change"}}, "known_limit": "Against 12 measured cases on GaN and SiC, ten of this method's conduction edges were within about 0.8 eV, as often high as low. MgO's was about 3 eV too low, and that of an oxide of Al and Ti 1.5 eV too high. So a change in the barrier for electrons between insulators was no better than predicting none. Where our DFT code holds a lanthanide's 4f shell in the core, it uses pslibrary's PAW files with an added f projector. That projector was set by agreement with VASP, so a repeat in VASP isn't wholly independent.", "caveats": ["The learned potential treated Tm as Lu. DFT has Tm with its 4f shell in the core, so the edges leave out any 4f levels.", "By our own rule, a cell is partly crystallised if its cations' strongest Bragg peak is over half a perfect crystal's. Glassy ones have 0.15 to 0.4 of it, and some lie between.", "The hybrid's gaps of these glasses can miss those of real films by about 2 eV either way. Silica's is 9.9 eV against a measured 8.9 (Afanas'ev and Stesmans, 2000), and MgO's barriers on GaN are 2.3 eV for holes and 0.1 for electrons, against a measured 1.2 and 2.8 (Supardan and colleagues, 2019)."], "against_photoemission": "This very pair wasn't compared. In the check's HfO₂ on 4H-SiC, the insulator's conduction edge over the channel's valence edge is 0.23 eV above one group's measured value, and the barrier for holes is 0.57 eV above one group's measured value. This design may miss by another amount.", "quench_ps": 14.1, "partly_crystallised": false, "strongest_bragg_peak_of_the_cations": 0.276, "barriers_ev": {"electrons": 1.191, "holes": 1.793}, "r2scan_gap_at_one_k_point_ev": 2.026, "largest_force_left_ev_angstrom": 0.38, "structure_from_learned_potential": {"lattice_angstrom": [[9.228, 5.328, 0.0], [-9.228, 5.328, 0.0], [0.0, 0.0, 46.172]], "sites_fractional": [["Si", 0.9942, 0.5024, 0.5928], ["Si", 0.1682, 0.8418, 0.5934], ["Si", 0.9951, 0.0047, 0.594], ["Si", 0.1646, 0.3369, 0.5939], ["Si", 0.3284, 0.6693, 0.5924], ["Si", 0.3283, 0.1699, 0.5942], ["Si", 0.4968, 0.505, 0.5947], ["Si", 0.6624, 0.8361, 0.5926], ["Si", 0.4982, 0.0064, 0.5933], ["Si", 0.6662, 0.3436, 0.5962], ["Si", 0.8306, 0.6725, 0.595], ["Si", 0.8305, 0.1711, 0.5928], ["C", 0.1628, 0.6712, 0.5798], ["C", 0.3317, 0.0058, 0.5794], ["C", 0.1626, 0.1696, 0.5803], ["C", 0.3305, 0.5031, 0.5798], ["C", 0.4958, 0.8367, 0.58], ["C", 0.497, 0.337, 0.5816], ["C", 0.6643, 0.6689, 0.5801], ["C", 0.8303, 0.0035, 0.5795], ["C", 0.6652, 0.1746, 0.5806], ["C", 0.8302, 0.506, 0.5803], ["C", 0.9984, 0.8383, 0.5812], ["C", 0.9989, 0.3374, 0.58], ["Si", 0.1659, 0.6676, 0.5389], ["Si", 0.333, 0.0011, 0.5389], ["Si", 0.1659, 0.167, 0.5392], ["Si", 0.333, 0.5003, 0.539], ["Si", 0.4992, 0.8338, 0.539], ["Si", 0.4998, 0.3339, 0.5399], ["Si", 0.6663, 0.6664, 0.5393], ["Si", 0.8331, 0.0006, 0.5389], ["Si", 0.6664, 0.1686, 0.5395], ["Si", 0.8322, 0.5009, 0.5393], ["Si", 0.9996, 0.834, 0.5395], ["Si", 0.0, 0.334, 0.539], ["C", 0.1667, 0.5, 0.5255], ["C", 0.3333, 0.8333, 0.5255], ["C", 0.1667, 1.0, 0.5255], ["C", 0.3333, 0.3333, 0.5255], ["C", 0.5, 0.6667, 0.5255], ["C", 0.5, 0.1667, 0.5255], ["C", 0.6667, 0.5, 0.5255], ["C", 0.8333, 0.8333, 0.5255], ["C", 0.6667, 1.0, 0.5255], ["C", 0.8333, 0.3333, 0.5255], ["C", 0.0, 0.6667, 0.5255], ["C", 0.0, 0.1667, 0.5255], ["Si", 0.1667, 0.5, 0.4845], ["Si", 0.3333, 0.8333, 0.4845], ["Si", 0.1667, 1.0, 0.4845], ["Si", 0.3333, 0.3333, 0.4845], ["Si", 0.5, 0.6667, 0.4845], ["Si", 0.5, 0.1667, 0.4845], ["Si", 0.6667, 0.5, 0.4845], ["Si", 0.8333, 0.8333, 0.4845], ["Si", 0.6667, 1.0, 0.4845], ["Si", 0.8333, 0.3333, 0.4845], ["Si", 0.0, 0.6667, 0.4845], ["Si", 0.0, 0.1667, 0.4845], ["C", 0.1667, 0.6667, 0.4708], ["C", 0.3333, 0.0, 0.4708], ["C", 0.1667, 0.1667, 0.4708], ["C", 0.3333, 0.5, 0.4708], ["C", 0.5, 0.8333, 0.4708], ["C", 0.5, 0.3333, 0.4708], ["C", 0.6667, 0.6667, 0.4708], ["C", 0.8333, 0.0, 0.4708], ["C", 0.6667, 0.1667, 0.4708], ["C", 0.8333, 0.5, 0.4708], ["C", 0.0, 0.8333, 0.4708], ["C", 0.0, 0.3333, 0.4708], ["Si", 0.1667, 0.6667, 0.4299], ["Si", 0.3333, 0.0, 0.4299], ["Si", 0.1667, 0.1667, 0.4299], ["Si", 0.3333, 0.5, 0.4299], ["Si", 0.5, 0.8333, 0.4299], ["Si", 0.5, 0.3333, 0.4299], ["Si", 0.6667, 0.6667, 0.4299], ["Si", 0.8333, 0.0, 0.4299], ["Si", 0.6667, 0.1667, 0.4299], ["Si", 0.8333, 0.5, 0.4299], ["Si", 0.0, 0.8333, 0.4299], ["Si", 0.0, 0.3333, 0.4299], ["C", 1.0, 0.5, 0.4164], ["C", 0.1667, 0.8333, 0.4164], ["C", 0.0, 0.0, 0.4164], ["C", 0.1667, 0.3333, 0.4164], ["C", 0.3333, 0.6667, 0.4164], ["C", 0.3333, 0.1667, 0.4164], ["C", 0.5, 0.5, 0.4164], ["C", 0.6667, 0.8333, 0.4164], ["C", 0.5, 1.0, 0.4164], ["C", 0.6667, 0.3333, 0.4164], ["C", 0.8333, 0.6667, 0.4164], ["C", 0.8333, 0.1667, 0.4164], ["Si", 1.0, 0.5, 0.3754], ["Si", 0.1667, 0.8333, 0.3754], ["Si", 0.0, 0.0, 0.3754], ["Si", 0.1667, 0.3333, 0.3754], ["Si", 0.3333, 0.6667, 0.3754], ["Si", 0.3333, 0.1667, 0.3754], ["Si", 0.5, 0.5, 0.3754], ["Si", 0.6667, 0.8333, 0.3754], ["Si", 0.5, 1.0, 0.3754], ["Si", 0.6667, 0.3333, 0.3754], ["Si", 0.8333, 0.6667, 0.3754], ["Si", 0.8333, 0.1667, 0.3754], ["C", 0.1667, 0.6667, 0.3617], ["C", 0.3333, 0.0, 0.3617], ["C", 0.1667, 0.1667, 0.3617], ["C", 0.3333, 0.5, 0.3617], ["C", 0.5, 0.8333, 0.3617], ["C", 0.5, 0.3333, 0.3617], ["C", 0.6667, 0.6667, 0.3617], ["C", 0.8333, 0.0, 0.3617], ["C", 0.6667, 0.1667, 0.3617], ["C", 0.8333, 0.5, 0.3617], ["C", 0.0, 0.8333, 0.3617], ["C", 0.0, 0.3333, 0.3617], ["H", 0.1667, 0.6667, 0.3386], ["H", 0.3333, 0.0, 0.3386], ["H", 0.1667, 0.1667, 0.3386], ["H", 0.3333, 0.5, 0.3386], ["H", 0.5, 0.8333, 0.3386], ["H", 0.5, 0.3333, 0.3386], ["H", 0.6667, 0.6667, 0.3386], ["H", 0.8333, 0.0, 0.3386], ["H", 0.6667, 0.1667, 0.3386], ["H", 0.8333, 0.5, 0.3386], ["H", 0.0, 0.8333, 0.3386], ["H", 0.0, 0.3333, 0.3386], ["Si", 0.0016, 0.5026, 0.9987], ["Si", 0.169, 0.8377, 0.9994], ["Si", 0.0042, 0.0054, 0.9997], ["Si", 0.1647, 0.3337, 0.9984], ["Si", 0.3354, 0.6695, 0.0073], ["Si", 0.3389, 0.1709, 0.0005], ["Si", 0.5049, 0.5039, 0.9998], ["Si", 0.6705, 0.8359, 0.0], ["Si", 0.5035, 0.0075, 0.9988], ["Si", 0.6693, 0.3382, 0.9996], ["Si", 0.8351, 0.6683, 0.9985], ["Si", 0.8356, 0.169, 0.9989], ["C", 0.1682, 0.6702, 0.0133], ["C", 0.3353, 0.0016, 0.0135], ["C", 0.1709, 0.1711, 0.0134], ["C", 0.3344, 0.501, 0.0126], ["C", 0.5026, 0.8382, 0.0129], ["C", 0.5029, 0.337, 0.0139], ["C", 0.6702, 0.6698, 0.0135], ["C", 0.836, 0.0027, 0.0133], ["C", 0.6695, 0.1705, 0.013], ["C", 0.8361, 0.5032, 0.013], ["C", 0.0016, 0.8356, 0.0127], ["C", 0.0013, 0.3366, 0.013], ["Si", 0.1661, 0.6672, 0.0551], ["Si", 0.3336, 0.0006, 0.0544], ["Si", 0.167, 0.1673, 0.0543], ["Si", 0.3332, 0.499, 0.0549], ["Si", 0.501, 0.835, 0.0551], ["Si", 0.5008, 0.3339, 0.0546], ["Si", 0.6682, 0.6672, 0.0543], ["Si", 0.8343, 0.0006, 0.0543], ["Si", 0.6674, 0.1679, 0.0541], ["Si", 0.8334, 0.5001, 0.0541], ["Si", 0.9999, 0.8338, 0.0541], ["Si", 0.9995, 0.3334, 0.054], ["C", 0.1667, 0.5, 0.068], ["C", 0.3333, 0.8333, 0.068], ["C", 0.1667, 1.0, 0.068], ["C", 0.3333, 0.3333, 0.068], ["C", 0.5, 0.6667, 0.068], ["C", 0.5, 0.1667, 0.068], ["C", 0.6667, 0.5, 0.068], ["C", 0.8333, 0.8333, 0.068], ["C", 0.6667, 1.0, 0.068], ["C", 0.8333, 0.3333, 0.068], ["C", 0.0, 0.6667, 0.068], ["C", 0.0, 0.1667, 0.068], ["Si", 0.1667, 0.5, 0.1091], ["Si", 0.3333, 0.8333, 0.1091], ["Si", 0.1667, 1.0, 0.1091], ["Si", 0.3333, 0.3333, 0.1091], ["Si", 0.5, 0.6667, 0.1091], ["Si", 0.5, 0.1667, 0.1091], ["Si", 0.6667, 0.5, 0.1091], ["Si", 0.8333, 0.8333, 0.1091], ["Si", 0.6667, 1.0, 0.1091], ["Si", 0.8333, 0.3333, 0.1091], ["Si", 0.0, 0.6667, 0.1091], ["Si", 0.0, 0.1667, 0.1091], ["C", 0.1667, 0.6667, 0.1227], ["C", 0.3333, 0.0, 0.1227], ["C", 0.1667, 0.1667, 0.1227], ["C", 0.3333, 0.5, 0.1227], ["C", 0.5, 0.8333, 0.1227], ["C", 0.5, 0.3333, 0.1227], ["C", 0.6667, 0.6667, 0.1227], ["C", 0.8333, 0.0, 0.1227], ["C", 0.6667, 0.1667, 0.1227], ["C", 0.8333, 0.5, 0.1227], ["C", 0.0, 0.8333, 0.1227], ["C", 0.0, 0.3333, 0.1227], ["Si", 0.1667, 0.6667, 0.1636], ["Si", 0.3333, 0.0, 0.1636], ["Si", 0.1667, 0.1667, 0.1636], ["Si", 0.3333, 0.5, 0.1636], ["Si", 0.5, 0.8333, 0.1636], ["Si", 0.5, 0.3333, 0.1636], ["Si", 0.6667, 0.6667, 0.1636], ["Si", 0.8333, 0.0, 0.1636], ["Si", 0.6667, 0.1667, 0.1636], ["Si", 0.8333, 0.5, 0.1636], ["Si", 0.0, 0.8333, 0.1636], ["Si", 0.0, 0.3333, 0.1636], ["C", 1.0, 0.5, 0.1771], ["C", 0.1667, 0.8333, 0.1771], ["C", 0.0, 0.0, 0.1771], ["C", 0.1667, 0.3333, 0.1771], ["C", 0.3333, 0.6667, 0.1771], ["C", 0.3333, 0.1667, 0.1771], ["C", 0.5, 0.5, 0.1771], ["C", 0.6667, 0.8333, 0.1771], ["C", 0.5, 1.0, 0.1771], ["C", 0.6667, 0.3333, 0.1771], ["C", 0.8333, 0.6667, 0.1771], ["C", 0.8333, 0.1667, 0.1771], ["Si", 1.0, 0.5, 0.2181], ["Si", 0.1667, 0.8333, 0.2181], ["Si", 0.0, 0.0, 0.2181], ["Si", 0.1667, 0.3333, 0.2181], ["Si", 0.3333, 0.6667, 0.2181], ["Si", 0.3333, 0.1667, 0.2181], ["Si", 0.5, 0.5, 0.2181], ["Si", 0.6667, 0.8333, 0.2181], ["Si", 0.5, 1.0, 0.2181], ["Si", 0.6667, 0.3333, 0.2181], ["Si", 0.8333, 0.6667, 0.2181], ["Si", 0.8333, 0.1667, 0.2181], ["C", 0.1667, 0.6667, 0.2318], ["C", 0.3333, 0.0, 0.2318], ["C", 0.1667, 0.1667, 0.2318], ["C", 0.3333, 0.5, 0.2318], ["C", 0.5, 0.8333, 0.2318], ["C", 0.5, 0.3333, 0.2318], ["C", 0.6667, 0.6667, 0.2318], ["C", 0.8333, 0.0, 0.2318], ["C", 0.6667, 0.1667, 0.2318], ["C", 0.8333, 0.5, 0.2318], ["C", 0.0, 0.8333, 0.2318], ["C", 0.0, 0.3333, 0.2318], ["H", 0.1667, 0.6667, 0.255], ["H", 0.3333, 0.0, 0.255], ["H", 0.1667, 0.1667, 0.255], ["H", 0.3333, 0.5, 0.255], ["H", 0.5, 0.8333, 0.255], ["H", 0.5, 0.3333, 0.255], ["H", 0.6667, 0.6667, 0.255], ["H", 0.8333, 0.0, 0.255], ["H", 0.6667, 0.1667, 0.255], ["H", 0.8333, 0.5, 0.255], ["H", 0.0, 0.8333, 0.255], ["H", 0.0, 0.3333, 0.255], ["O", 0.1553, 0.3291, 0.9636], ["Hf", 0.0172, 0.6592, 0.9324], ["O", 0.473, 0.6818, 0.6835], ["O", 0.2707, 0.3539, 0.6825], ["O", 0.4854, 0.512, 0.63], ["O", 0.2429, 0.1865, 0.7931], ["O", 0.234, 0.0791, 0.6826], ["O", 0.6602, 0.836, 0.9653], ["O", 0.7671, 0.3868, 0.7441], ["O", 0.9679, 0.9806, 0.686], ["O", 0.3049, 0.8393, 0.6807], ["O", 0.0379, 0.8499, 0.9152], ["Hf", 0.9746, 0.3685, 0.8096], ["Hf", 0.9979, 0.2037, 0.9344], ["O", 0.5116, 0.5092, 0.9651], ["O", 0.1777, 0.0792, 0.8591], ["O", 0.8539, 0.011, 0.9105], ["O", 0.8749, 0.7629, 0.8612], ["Hf", 0.1383, 0.6606, 0.6528], ["Hf", 0.182, 0.6314, 0.8576], ["O", 0.7507, 0.266, 0.8118], ["Hf", 0.8298, 0.58, 0.7572], ["O", 0.1292, 0.571, 0.745], ["Hf", 0.0581, 0.9778, 0.7237], ["O", 0.5119, 0.0226, 0.9638], ["O", 0.1397, 0.1779, 0.74], ["Hf", 0.4627, 0.9804, 0.8769], ["Hf", 0.5141, 0.8947, 0.7022], ["Hf", 0.8024, 0.8587, 0.6579], ["O", 0.5974, 0.4327, 0.6964], ["O", 0.4765, 0.1045, 0.7986], ["O", 0.3506, 0.6144, 0.8566], ["Hf", 0.3926, 0.0055, 0.7576], ["O", 0.6794, 0.7328, 0.8085], ["O", 0.3073, 0.6553, 0.6283], ["O", 0.4476, 0.2247, 0.7454], ["O", 0.6037, 0.9867, 0.8483], ["O", 0.0175, 0.5277, 0.9641], ["O", 0.3728, 0.4701, 0.7334], ["Hf", 0.6912, 0.8318, 0.7686], ["O", 0.6473, 0.6823, 0.9112], ["O", 0.4949, 0.8717, 0.9074], ["O", 0.1595, 0.161, 0.9123], ["O", 0.7065, 0.9724, 0.6787], ["Hf", 0.6124, 0.2674, 0.7165], ["O", 0.1789, 0.5555, 0.6846], ["O", 0.3099, 0.1577, 0.6299], ["O", 0.6078, 0.8063, 0.7288], ["O", 0.0188, 0.9351, 0.8085], ["O", 0.9849, 0.4395, 0.8528], ["Hf", 0.6299, 0.0427, 0.8084], ["Hf", 0.3475, 0.2292, 0.8814], ["O", 0.8418, 0.1656, 0.9638], ["Hf", 0.2854, 0.6766, 0.7776], ["O", 0.9054, 0.9334, 0.7548], ["O", 0.5777, 0.0645, 0.7343], ["Hf", 0.6582, 0.861, 0.9236], ["Hf", 0.5869, 0.3151, 0.8275], ["O", 0.5051, 0.3402, 0.9149], ["O", 0.7253, 0.4252, 0.8566], ["O", 0.7892, 0.3557, 0.6853], ["Tm", 0.1359, 0.3768, 0.7212], ["Hf", 0.1793, 0.0177, 0.9389], ["O", 0.9894, 0.5063, 0.6283], ["Hf", 0.8393, 0.3801, 0.8862], ["Hf", 0.5615, 0.6014, 0.7125], ["O", 0.3487, 0.1609, 0.9649], ["Hf", 0.0244, 0.125, 0.7841], ["Hf", 0.8645, 0.7456, 0.8206], ["O", 0.8283, 0.6837, 0.631], ["Hf", 0.5379, 0.1795, 0.9354], ["Tm", 0.9843, 0.9565, 0.8826], ["O", 0.6603, 0.3426, 0.9639], ["O", 0.8842, 0.5966, 0.7979], ["O", 0.3532, 0.0563, 0.9096], ["O", 0.36, 0.5313, 0.7881], ["O", 0.1855, 0.8495, 0.6296], ["O", 0.9782, 0.7347, 0.7329], ["O", 0.5449, 0.4233, 0.7969], ["O", 0.9881, 0.2345, 0.6839], ["O", 0.7898, 0.0293, 0.7886], ["Hf", 0.3576, 0.0285, 0.6573], ["O", 0.1629, 0.8367, 0.9635], ["O", 0.8325, 0.659, 0.9628], ["Tm", 0.4701, 0.5651, 0.828], ["O", 0.2531, 0.8507, 0.7861], ["O", 0.9861, 0.0069, 0.6302], ["O", 0.173, 0.3366, 0.6297], ["O", 0.1493, 0.5823, 0.8112], ["O", 0.8335, 0.1765, 0.6279], ["O", 0.9894, 0.6542, 0.6797], ["Tm", 0.2453, 0.004, 0.8214], ["Hf", 0.38, 0.3518, 0.7685], ["O", 0.011, 0.218, 0.8219], ["O", 0.2248, 0.9428, 0.7303], ["O", 0.5441, 0.1042, 0.6824], ["O", 0.4417, 0.3822, 0.8516], ["O", 0.4495, 0.1479, 0.8543], ["O", 0.0213, 0.0206, 0.9642], ["O", 0.1077, 0.6288, 0.8985], ["O", 0.277, 0.8529, 0.8535], ["O", 0.6515, 0.1848, 0.9003], ["O", 0.4915, 0.0139, 0.628], ["Hf", 0.7965, 0.1857, 0.6683], ["O", 0.3575, 0.8059, 0.7358], ["Hf", 0.1301, 0.167, 0.6622], ["Hf", 0.7711, 0.5212, 0.665], ["Hf", 0.3404, 0.5201, 0.6564], ["O", 0.0297, 0.3109, 0.7697], ["O", 0.8225, 0.514, 0.9152], ["O", 0.7379, 0.6873, 0.6829], ["O", 0.964, 0.3199, 0.908], ["Hf", 0.1505, 0.7225, 0.7166], ["O", 0.5095, 0.8486, 0.785], ["Hf", 0.6507, 0.53, 0.9341], ["O", 0.6644, 0.8365, 0.6273], ["O", 0.6746, 0.6293, 0.751], ["O", 0.6789, 0.373, 0.6314]]}, "structure_after_r2scan": {"lattice_angstrom": [[9.228, 5.328, 0.0], [-9.228, 5.328, 0.0], [0.0, 0.0, 46.172]], "sites_fractional": [["Si", 0.994, 0.4987, 0.5932], ["Si", 0.1688, 0.8363, 0.5937], ["Si", 0.9955, 0.9999, 0.5935], ["Si", 0.1654, 0.3319, 0.5937], ["Si", 0.3288, 0.6643, 0.5926], ["Si", 0.3281, 0.1637, 0.5945], ["Si", 0.4983, 0.5011, 0.5942], ["Si", 0.6644, 0.8322, 0.5931], ["Si", 0.4993, 0.0021, 0.593], ["Si", 0.666, 0.3379, 0.5959], ["Si", 0.8316, 0.6672, 0.5949], ["Si", 0.8307, 0.1666, 0.5931], ["C", 0.1632, 0.6668, 0.58], ["C", 0.332, 0.0011, 0.5796], ["C", 0.1635, 0.1651, 0.5803], ["C", 0.3312, 0.4992, 0.5798], ["C", 0.4971, 0.8324, 0.5804], ["C", 0.4966, 0.332, 0.5817], ["C", 0.6657, 0.6657, 0.5801], ["C", 0.8308, 0.0001, 0.5796], ["C", 0.666, 0.1704, 0.5805], ["C", 0.8303, 0.5013, 0.5803], ["C", 0.9995, 0.834, 0.5812], ["C", 0.9992, 0.3339, 0.5805], ["Si", 0.1659, 0.6668, 0.539], ["Si", 0.3329, 0.0003, 0.539], ["Si", 0.1661, 0.1663, 0.5392], ["Si", 0.333, 0.4997, 0.539], ["Si", 0.4995, 0.833, 0.5392], ["Si", 0.4995, 0.3328, 0.5399], ["Si", 0.6666, 0.666, 0.5393], ["Si", 0.833, 1.0, 0.539], ["Si", 0.6665, 0.1679, 0.5394], ["Si", 0.8323, 0.5001, 0.5394], ["Si", 0.9998, 0.8332, 0.5395], ["Si", 0.0, 0.3335, 0.5393], ["C", 0.1667, 0.5, 0.5255], ["C", 0.3333, 0.8333, 0.5255], ["C", 0.1667, 1.0, 0.5255], ["C", 0.3333, 0.3333, 0.5255], ["C", 0.5, 0.6667, 0.5255], ["C", 0.5, 0.1667, 0.5255], ["C", 0.6667, 0.5, 0.5255], ["C", 0.8333, 0.8333, 0.5255], ["C", 0.6667, 1.0, 0.5255], ["C", 0.8333, 0.3333, 0.5255], ["C", 0.0, 0.6667, 0.5255], ["C", 0.0, 0.1667, 0.5255], ["Si", 0.1667, 0.5, 0.4845], ["Si", 0.3333, 0.8333, 0.4845], ["Si", 0.1667, 1.0, 0.4845], ["Si", 0.3333, 0.3333, 0.4845], ["Si", 0.5, 0.6667, 0.4845], ["Si", 0.5, 0.1667, 0.4845], ["Si", 0.6667, 0.5, 0.4845], ["Si", 0.8333, 0.8333, 0.4845], ["Si", 0.6667, 1.0, 0.4845], ["Si", 0.8333, 0.3333, 0.4845], ["Si", 0.0, 0.6667, 0.4845], ["Si", 0.0, 0.1667, 0.4845], ["C", 0.1667, 0.6667, 0.4708], ["C", 0.3333, 0.0, 0.4708], ["C", 0.1667, 0.1667, 0.4708], ["C", 0.3333, 0.5, 0.4708], ["C", 0.5, 0.8333, 0.4708], ["C", 0.5, 0.3333, 0.4708], ["C", 0.6667, 0.6667, 0.4708], ["C", 0.8333, 0.0, 0.4708], ["C", 0.6667, 0.1667, 0.4708], ["C", 0.8333, 0.5, 0.4708], ["C", 0.0, 0.8333, 0.4708], ["C", 0.0, 0.3333, 0.4708], ["Si", 0.1667, 0.6667, 0.4299], ["Si", 0.3333, 0.0, 0.4299], ["Si", 0.1667, 0.1667, 0.4299], ["Si", 0.3333, 0.5, 0.4299], ["Si", 0.5, 0.8333, 0.4299], ["Si", 0.5, 0.3333, 0.4299], ["Si", 0.6667, 0.6667, 0.4299], ["Si", 0.8333, 0.0, 0.4299], ["Si", 0.6667, 0.1667, 0.4299], ["Si", 0.8333, 0.5, 0.4299], ["Si", 0.0, 0.8333, 0.4299], ["Si", 0.0, 0.3333, 0.4299], ["C", 1.0, 0.5, 0.4164], ["C", 0.1667, 0.8333, 0.4164], ["C", 0.0, 0.0, 0.4164], ["C", 0.1667, 0.3333, 0.4164], ["C", 0.3333, 0.6667, 0.4164], ["C", 0.3333, 0.1667, 0.4164], ["C", 0.5, 0.5, 0.4164], ["C", 0.6667, 0.8333, 0.4164], ["C", 0.5, 1.0, 0.4164], ["C", 0.6667, 0.3333, 0.4164], ["C", 0.8333, 0.6667, 0.4164], ["C", 0.8333, 0.1667, 0.4164], ["Si", 1.0, 0.5, 0.3754], ["Si", 0.1667, 0.8333, 0.3754], ["Si", 0.0, 0.0, 0.3754], ["Si", 0.1667, 0.3333, 0.3754], ["Si", 0.3333, 0.6667, 0.3754], ["Si", 0.3333, 0.1667, 0.3754], ["Si", 0.5, 0.5, 0.3754], ["Si", 0.6667, 0.8333, 0.3754], ["Si", 0.5, 1.0, 0.3754], ["Si", 0.6667, 0.3333, 0.3754], ["Si", 0.8333, 0.6667, 0.3754], ["Si", 0.8333, 0.1667, 0.3754], ["C", 0.1667, 0.6667, 0.3617], ["C", 0.3333, 0.0, 0.3617], ["C", 0.1667, 0.1667, 0.3617], ["C", 0.3333, 0.5, 0.3617], ["C", 0.5, 0.8333, 0.3617], ["C", 0.5, 0.3333, 0.3617], ["C", 0.6667, 0.6667, 0.3617], ["C", 0.8333, 0.0, 0.3617], ["C", 0.6667, 0.1667, 0.3617], ["C", 0.8333, 0.5, 0.3617], ["C", 0.0, 0.8333, 0.3617], ["C", 0.0, 0.3333, 0.3617], ["H", 0.1667, 0.6667, 0.3386], ["H", 0.3333, 0.0, 0.3386], ["H", 0.1667, 0.1667, 0.3386], ["H", 0.3333, 0.5, 0.3386], ["H", 0.5, 0.8333, 0.3386], ["H", 0.5, 0.3333, 0.3386], ["H", 0.6667, 0.6667, 0.3386], ["H", 0.8333, 0.0, 0.3386], ["H", 0.6667, 0.1667, 0.3386], ["H", 0.8333, 0.5, 0.3386], ["H", 0.0, 0.8333, 0.3386], ["H", 0.0, 0.3333, 0.3386], ["Si", 0.0011, 0.4998, 0.9986], ["Si", 0.1679, 0.8344, 0.9991], ["Si", 0.0044, 0.0023, 0.9992], ["Si", 0.1645, 0.331, 0.9984], ["Si", 0.335, 0.6671, 0.007], ["Si", 0.3375, 0.1669, 0.9998], ["Si", 0.5028, 0.5002, 0.0002], ["Si", 0.6699, 0.8328, 0.0001], ["Si", 0.5027, 0.004, 0.999], ["Si", 0.6675, 0.3342, 0.9995], ["Si", 0.8337, 0.6649, 0.9982], ["Si", 0.8355, 0.1657, 0.9987], ["C", 0.1677, 0.6678, 0.0132], ["C", 0.3343, 0.9986, 0.0133], ["C", 0.1704, 0.1682, 0.0132], ["C", 0.3333, 0.4986, 0.0129], ["C", 0.5024, 0.8356, 0.0131], ["C", 0.5013, 0.3333, 0.0138], ["C", 0.6691, 0.6668, 0.0135], ["C", 0.8362, 0.9999, 0.0131], ["C", 0.6695, 0.1678, 0.0129], ["C", 0.835, 0.5001, 0.0128], ["C", 0.0005, 0.8326, 0.0124], ["C", 0.0008, 0.3342, 0.0129], ["Si", 0.1662, 0.6669, 0.055], ["Si", 0.3333, 0.9999, 0.0542], ["Si", 0.167, 0.1667, 0.054], ["Si", 0.3328, 0.4988, 0.0549], ["Si", 0.5007, 0.8344, 0.055], ["Si", 0.5004, 0.3331, 0.0544], ["Si", 0.6682, 0.6667, 0.0542], ["Si", 0.8345, 0.0, 0.0541], ["Si", 0.6674, 0.1675, 0.0539], ["Si", 0.8331, 0.4994, 0.0539], ["Si", 0.9997, 0.8334, 0.0538], ["Si", 0.9993, 0.3329, 0.0538], ["C", 0.1667, 0.5, 0.068], ["C", 0.3333, 0.8333, 0.068], ["C", 0.1667, 1.0, 0.068], ["C", 0.3333, 0.3333, 0.068], ["C", 0.5, 0.6667, 0.068], ["C", 0.5, 0.1667, 0.068], ["C", 0.6667, 0.5, 0.068], ["C", 0.8333, 0.8333, 0.068], ["C", 0.6667, 1.0, 0.068], ["C", 0.8333, 0.3333, 0.068], ["C", 0.0, 0.6667, 0.068], ["C", 0.0, 0.1667, 0.068], ["Si", 0.1667, 0.5, 0.1091], ["Si", 0.3333, 0.8333, 0.1091], ["Si", 0.1667, 1.0, 0.1091], ["Si", 0.3333, 0.3333, 0.1091], ["Si", 0.5, 0.6667, 0.1091], ["Si", 0.5, 0.1667, 0.1091], ["Si", 0.6667, 0.5, 0.1091], ["Si", 0.8333, 0.8333, 0.1091], ["Si", 0.6667, 1.0, 0.1091], ["Si", 0.8333, 0.3333, 0.1091], ["Si", 0.0, 0.6667, 0.1091], ["Si", 0.0, 0.1667, 0.1091], ["C", 0.1667, 0.6667, 0.1227], ["C", 0.3333, 0.0, 0.1227], ["C", 0.1667, 0.1667, 0.1227], ["C", 0.3333, 0.5, 0.1227], ["C", 0.5, 0.8333, 0.1227], ["C", 0.5, 0.3333, 0.1227], ["C", 0.6667, 0.6667, 0.1227], ["C", 0.8333, 0.0, 0.1227], ["C", 0.6667, 0.1667, 0.1227], ["C", 0.8333, 0.5, 0.1227], ["C", 0.0, 0.8333, 0.1227], ["C", 0.0, 0.3333, 0.1227], ["Si", 0.1667, 0.6667, 0.1636], ["Si", 0.3333, 0.0, 0.1636], ["Si", 0.1667, 0.1667, 0.1636], ["Si", 0.3333, 0.5, 0.1636], ["Si", 0.5, 0.8333, 0.1636], ["Si", 0.5, 0.3333, 0.1636], ["Si", 0.6667, 0.6667, 0.1636], ["Si", 0.8333, 0.0, 0.1636], ["Si", 0.6667, 0.1667, 0.1636], ["Si", 0.8333, 0.5, 0.1636], ["Si", 0.0, 0.8333, 0.1636], ["Si", 0.0, 0.3333, 0.1636], ["C", 1.0, 0.5, 0.1771], ["C", 0.1667, 0.8333, 0.1771], ["C", 0.0, 0.0, 0.1771], ["C", 0.1667, 0.3333, 0.1771], ["C", 0.3333, 0.6667, 0.1771], ["C", 0.3333, 0.1667, 0.1771], ["C", 0.5, 0.5, 0.1771], ["C", 0.6667, 0.8333, 0.1771], ["C", 0.5, 1.0, 0.1771], ["C", 0.6667, 0.3333, 0.1771], ["C", 0.8333, 0.6667, 0.1771], ["C", 0.8333, 0.1667, 0.1771], ["Si", 1.0, 0.5, 0.2181], ["Si", 0.1667, 0.8333, 0.2181], ["Si", 0.0, 0.0, 0.2181], ["Si", 0.1667, 0.3333, 0.2181], ["Si", 0.3333, 0.6667, 0.2181], ["Si", 0.3333, 0.1667, 0.2181], ["Si", 0.5, 0.5, 0.2181], ["Si", 0.6667, 0.8333, 0.2181], ["Si", 0.5, 1.0, 0.2181], ["Si", 0.6667, 0.3333, 0.2181], ["Si", 0.8333, 0.6667, 0.2181], ["Si", 0.8333, 0.1667, 0.2181], ["C", 0.1667, 0.6667, 0.2318], ["C", 0.3333, 0.0, 0.2318], ["C", 0.1667, 0.1667, 0.2318], ["C", 0.3333, 0.5, 0.2318], ["C", 0.5, 0.8333, 0.2318], ["C", 0.5, 0.3333, 0.2318], ["C", 0.6667, 0.6667, 0.2318], ["C", 0.8333, 0.0, 0.2318], ["C", 0.6667, 0.1667, 0.2318], ["C", 0.8333, 0.5, 0.2318], ["C", 0.0, 0.8333, 0.2318], ["C", 0.0, 0.3333, 0.2318], ["H", 0.1667, 0.6667, 0.255], ["H", 0.3333, 0.0, 0.255], ["H", 0.1667, 0.1667, 0.255], ["H", 0.3333, 0.5, 0.255], ["H", 0.5, 0.8333, 0.255], ["H", 0.5, 0.3333, 0.255], ["H", 0.6667, 0.6667, 0.255], ["H", 0.8333, 0.0, 0.255], ["H", 0.6667, 0.1667, 0.255], ["H", 0.8333, 0.5, 0.255], ["H", 0.0, 0.8333, 0.255], ["H", 0.0, 0.3333, 0.255], ["O", 0.156, 0.3242, 0.9636], ["Hf", 0.0057, 0.6516, 0.9325], ["O", 0.4728, 0.6573, 0.6852], ["O", 0.2829, 0.3393, 0.6808], ["O", 0.4899, 0.5072, 0.6295], ["O", 0.2235, 0.1252, 0.7913], ["O", 0.247, 0.0693, 0.6846], ["O", 0.6614, 0.8313, 0.9654], ["O", 0.7445, 0.3219, 0.7458], ["O", 0.9796, 0.9568, 0.6849], ["O", 0.3078, 0.8209, 0.6811], ["O", 0.0391, 0.842, 0.9132], ["Hf", 0.9662, 0.3416, 0.8117], ["Hf", 0.0011, 0.19, 0.935], ["O", 0.5048, 0.5002, 0.9655], ["O", 0.1878, 0.0587, 0.8577], ["O", 0.857, 0.9985, 0.9108], ["O", 0.8252, 0.7488, 0.8648], ["Hf", 0.1411, 0.6523, 0.6539], ["Hf", 0.1844, 0.6027, 0.8578], ["O", 0.7438, 0.2071, 0.8188], ["Hf", 0.7926, 0.4999, 0.7644], ["O", 0.1573, 0.527, 0.7442], ["Hf", 0.0776, 0.9805, 0.7227], ["O", 0.5103, 0.016, 0.964], ["O", 0.1485, 0.173, 0.7406], ["Hf", 0.4667, 0.9627, 0.8773], ["Hf", 0.5173, 0.8635, 0.7034], ["Hf", 0.8093, 0.837, 0.6574], ["O", 0.6007, 0.4048, 0.6964], ["O", 0.4789, 0.0567, 0.7973], ["O", 0.3477, 0.5784, 0.8597], ["Hf", 0.3825, 0.9679, 0.7565], ["O", 0.6992, 0.6641, 0.807], ["O", 0.3071, 0.6461, 0.6285], ["O", 0.4272, 0.1756, 0.7421], ["O", 0.5939, 0.937, 0.8497], ["O", 0.0155, 0.5243, 0.9639], ["O", 0.3841, 0.4362, 0.7338], ["Hf", 0.709, 0.7862, 0.7695], ["O", 0.6312, 0.664, 0.9125], ["O", 0.497, 0.8677, 0.9103], ["O", 0.1612, 0.1507, 0.9105], ["O", 0.7132, 0.9471, 0.6806], ["Hf", 0.6036, 0.2309, 0.7152], ["O", 0.1788, 0.5328, 0.6834], ["O", 0.3068, 0.1426, 0.6305], ["O", 0.6116, 0.7777, 0.7316], ["O", 0.0203, 0.8194, 0.8177], ["O", 0.9875, 0.4118, 0.8541], ["Hf", 0.6205, 0.9888, 0.8096], ["Hf", 0.3555, 0.2142, 0.8786], ["O", 0.8436, 0.1596, 0.9637], ["Hf", 0.2929, 0.6365, 0.7778], ["O", 0.9238, 0.9106, 0.7547], ["O", 0.5689, 0.0275, 0.7346], ["Hf", 0.6607, 0.85, 0.9238], ["Hf", 0.6087, 0.294, 0.826], ["O", 0.502, 0.3273, 0.9137], ["O", 0.7451, 0.438, 0.8548], ["O", 0.7913, 0.3296, 0.6851], ["Tm", 0.1553, 0.3597, 0.7173], ["Hf", 0.1813, 0.0102, 0.9373], ["O", 0.9873, 0.5046, 0.6288], ["Hf", 0.8536, 0.3787, 0.8882], ["Hf", 0.5683, 0.5739, 0.7126], ["O", 0.3456, 0.1534, 0.9643], ["Hf", 0.0146, 0.1076, 0.784], ["Hf", 0.8467, 0.6537, 0.8318], ["O", 0.8332, 0.6743, 0.631], ["Hf", 0.5405, 0.1699, 0.9349], ["Tm", 0.982, 0.9485, 0.8794], ["O", 0.6558, 0.335, 0.9638], ["O", 0.8553, 0.4846, 0.8038], ["O", 0.357, 0.0451, 0.9089], ["O", 0.3477, 0.4673, 0.79], ["O", 0.1868, 0.8394, 0.6301], ["O", 0.9662, 0.6262, 0.7429], ["O", 0.5575, 0.3646, 0.7898], ["O", 0.9967, 0.2097, 0.6828], ["O", 0.788, 0.9804, 0.7911], ["Hf", 0.3611, 0.0078, 0.658], ["O", 0.1597, 0.831, 0.9631], ["O", 0.8294, 0.6537, 0.9624], ["Tm", 0.4738, 0.5512, 0.8279], ["O", 0.2651, 0.8082, 0.7865], ["O", 0.9878, 0.9984, 0.6297], ["O", 0.1765, 0.3271, 0.6295], ["O", 0.1587, 0.5497, 0.8128], ["O", 0.8316, 0.1671, 0.6283], ["O", 0.9915, 0.6361, 0.6823], ["Tm", 0.2406, 0.9588, 0.8212], ["Hf", 0.3686, 0.3038, 0.768], ["O", 0.0114, 0.188, 0.8229], ["O", 0.192, 0.8875, 0.7324], ["O", 0.5508, 0.0754, 0.6823], ["O", 0.4542, 0.3616, 0.8471], ["O", 0.4671, 0.1327, 0.854], ["O", 0.0239, 0.0155, 0.9635], ["O", 0.0725, 0.5966, 0.8964], ["O", 0.2828, 0.8251, 0.8555], ["O", 0.6612, 0.1825, 0.9006], ["O", 0.4936, 0.0071, 0.6278], ["Hf", 0.8002, 0.1593, 0.669], ["O", 0.3555, 0.775, 0.7366], ["Hf", 0.1419, 0.1503, 0.6604], ["Hf", 0.7752, 0.4981, 0.6653], ["Hf", 0.3423, 0.5082, 0.6554], ["O", 0.9999, 0.2745, 0.7717], ["O", 0.8126, 0.5013, 0.9164], ["O", 0.7376, 0.662, 0.6822], ["O", 0.9668, 0.3082, 0.9093], ["Hf", 0.1358, 0.6735, 0.7196], ["O", 0.5148, 0.7709, 0.7911], ["Hf", 0.6393, 0.5139, 0.9346], ["O", 0.6718, 0.8306, 0.628], ["O", 0.6856, 0.5991, 0.7492], ["O", 0.6762, 0.3616, 0.6312]]}, "definitions": "The barrier for holes is the channel's valence edge less the insulator's, and that for electrons is the insulator's conduction edge less the channel's. By our own rule, the glass's valence edge passes over one filled level for every 20 anions, which in oxides usually puts it 0.2 to 0.7 eV under the highest, and with nitrogen can put it further. Its conduction edge passes over up to as many empty levels that are spread over fewer than ten atoms.", "run_times": ["r²SCAN and HSE06 on the channel's crystal in our DFT code (8 atoms): 8 s on 16 vCPUs (Intel Xeon).", "melt, quench and vibrations of the glass with PET-MAD, 6 runs (106 atoms): 1,986 to 2,251 s each on 4 vCPUs (AMD EPYC).", "r²SCAN relaxation of the glass in our DFT code, 6 runs (106 atoms): 213 to 810 s each on 16 vCPUs (AMD EPYC, Intel Xeon).", "levels of the glass in our DFT code, once with HSE06 and twice with dielectric-dependent PBE0, 6 runs (106 atoms): 457 to 835 s each on 16 vCPUs (AMD EPYC, Intel Xeon).", "melt and quench of the insulator on the channel with PET-MAD, 10 runs (286 atoms): 1,159 to 1,837 s each on 16 vCPUs (AMD EPYC).", "r²SCAN relaxation of the stack in our DFT code, 10 runs (382 atoms): 309 to 1,079 s each on 16 vCPUs (AMD EPYC, Intel Xeon)."]}